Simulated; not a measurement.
{"material": "amorphous SiO₂/largely crystalline HfO₂ with an oxide layer of 50% Ti and 50% U", "family": "dipole layers between amorphous silica and largely crystalline hafnia", "design": {"dopant": "U", "codopant": "Ti", "share": 50}, "added_cations_1e14_per_cm2": {"Ti": 3.63, "U": 3.63}, "method": "Learned potentials made this structure. NEP89 quenched the two films, and PET-MAD relaxed them, and then, with every mass set to 25 u, melted the middle of the stack at 5000 K, held it at 3200 K for 4.5 ps, cooled it to 1400 K in 9 ps and then to 100 K, and relaxed it. r²SCAN at 500 eV (PAW, Γ point, dipole correction) then relaxed it for up to 12 steps, towards 0.12 eV/Å. Atoms tagged 0 stayed where the potentials put them, and those tagged 2 moved as one body. The undoped stacks' and crystalline oxides' values were calculated beforehand in the DFT code, with the same PAW files. A threshold shift is the vacuum step of a blank, which is the same stack with a layer of HfO₂, less this stack's.", "check_against_measurements": "This method missed its check: for six elements, differences between mean shifts were 0.32 V off, where 0.25 was allowed and predicting no change gives 0.44. That supports a large change's direction, and not its size. The other quantities are unchecked. Measured with Ti alone, in other stacks: about +0.25 V for 1 nm of its oxide (Maeng et al., Applied Physics Letters 96, 082905, 2010). No measured shift was compared for U.", "limits": "There is no silicon channel, gate metal or fixed charge, and the layer was put at the interface by hand. The potentials have no explicit long-range electrostatics. PET-MAD's energies favour large dipoles more than r²SCAN's do, so it probably exaggerates differences between layers. The slab's free faces can set its gap. The melt's height is fixed by an assumed volume for each oxide, which the added thickness mostly repeats.", "note": "This is one small glass. Its step scatters from glass to glass by 0.6 to 1.2 V, depending on the layer, so only the mean of many is a prediction. A state's shares are as the DFT code divides it among the atoms, and another division would give other shares.", "zero_of_the_shifts": "The blank only adds HfO₂ to HfO₂, which should shift nothing, yet its vacuum step lies 0.26 ± 0.05 V from that of the stack with no layer, for an unknown cause. So the zero of these shifts is unsure by about that much, and those from the blank were mostly more negative than the measured ones. This layer's mean shift is negative from the blank and positive from the stack with no layer, so the calculation doesn't show which way it moves a threshold.", "threshold_shift_of_all_cells_V": {"mean": -0.193, "standard_error": 0.068, "cells": 116, "mean_from_the_stack_with_no_layer": 0.072}, "r2SCAN": {"vacuum_step_hafnia_less_silica_eV": -0.8, "slab_gap_eV": 1.827, "highest_filled_state_shares": {"O": 0.95, "Si": 0.0, "Hf": 0.05, "Ti": 0.0, "U": 0.0}, "lowest_empty_state_shares": {"O": 0.09, "Si": 0.0, "Hf": 0.0, "Ti": 0.0, "U": 0.9}, "threshold_shift_V": -0.227, "largest_force_left_eV_per_angstrom": 1.439, "dopants": {"Ti": {"effective_coordination_number": 4.85, "oxygen_bond_angstrom": 1.911, "share_of_its_oxygens_on_Si": 0.14, "share_of_its_oxygens_on_Hf": 0.76}, "U": {"effective_coordination_number": 4.14, "oxygen_bond_angstrom": 1.989, "share_of_its_oxygens_on_Si": 0.12, "share_of_its_oxygens_on_Hf": 0.5}}, "Si_O_Si_bridges": 45, "oxygens_on_one_Si": 5, "O_O_bonds": 0}, "structure_from_the_learned_potentials": {"cell_angstrom": [10.5, 10.5, 30.0], "elements": "O Si O Si O O O O O O Si O Si O O O O Si O Si O O O Si O O Si O O O O Si Si Si O O Si O Si O O O O O O O Si Si Si O Si O Si Si O Si O O O O Si O Si Si O O O O O O Si O O Hf O O O O O O O Hf O O Hf O O Hf Hf Hf Hf O O O O O Hf O O O O O Hf O Hf Hf Hf O Hf O Hf Hf O O O Hf O Hf Hf O O O O Hf O O O O O O Hf O O Hf O O Hf O O Hf Hf O O O Ti O O O O O O O O O U Ti U O O O U O O O Ti O Ti U O O O O", "tags": "1000110001011011010110111001100111110001110011100010011110000100000001001121121222111222111222112121122121211221121121122122122221122211211222111111111111111111111111111111", "positions_angstrom": [[3.416, 3.396, 12.269], [8.499, 0.38, 6.575], [6.005, 5.307, 8.167], [9.253, 5.872, 7.11], [7.27, 1.406, 15.627], [6.65, 3.383, 10.298], [2.183, 1.842, 8.356], [8.112, 10.235, 8.018], [0.698, 2.908, 6.435], [5.99, 9.177, 9.565], [9.8, 2.844, 7.282], [1.117, 3.621, 10.095], [0.985, 2.15, 9.433], [5.594, 0.103, 7.549], [0.545, 4.594, 12.583], [8.086, 10.134, 17.167], [1.512, 9.627, 8.024], [6.318, 6.346, 11.608], [10.091, 1.973, 8.619], [9.048, 6.722, 10.022], [4.295, 4.234, 9.757], [7.318, 10.379, 5.563], [6.992, 1.069, 9.692], [3.91, 4.623, 11.288], [10.144, 5.301, 18.926], [7.854, 5.862, 6.278], [1.434, 7.113, 6.261], [0.398, 9.725, 12.231], [3.218, 8.652, 9.898], [1.994, 0.681, 5.995], [9.397, 4.352, 7.649], [9.536, 8.941, 12.143], [0.91, 0.804, 12.142], [3.777, 1.825, 12.34], [9.052, 3.923, 14.548], [5.177, 7.214, 10.854], [5.011, 2.874, 6.36], [5.503, 6.865, 6.06], [4.252, 7.87, 6.068], [7.629, 6.131, 10.586], [9.428, 7.798, 18.518], [0.831, 1.037, 10.555], [9.069, 6.907, 8.373], [4.816, 9.271, 5.352], [9.249, 8.21, 10.764], [2.548, 5.538, 11.159], [5.752, 0.063, 12.975], [2.5, 8.381, 8.416], [2.096, 2.129, 6.751], [8.59, 2.023, 6.553], [4.76, 8.721, 10.53], [5.71, 4.23, 5.779], [5.738, 3.947, 9.043], [1.02, 4.916, 11.089], [0.051, 1.752, 13.077], [6.319, 1.866, 10.877], [6.761, 8.131, 16.248], [1.685, 7.072, 7.88], [0.053, 6.23, 6.142], [9.991, 10.393, 6.269], [1.025, 9.971, 6.494], [4.697, 1.676, 10.977], [6.66, 10.376, 8.73], [6.28, 5.552, 6.566], [3.852, 8.416, 7.534], [5.303, 1.534, 5.478], [3.381, 3.003, 6.326], [5.571, 2.79, 7.905], [1.128, 8.597, 5.666], [2.488, 0.877, 12.451], [5.718, 0.02, 5.926], [2.946, 6.941, 5.575], [7.647, 2.562, 17.898], [6.588, 1.419, 20.555], [6.428, 9.196, 22.828], [8.279, 7.898, 20.756], [9.682, 0.254, 18.898], [6.425, 3.95, 22.83], [3.343, 3.057, 19.815], [8.178, 3.623, 24.641], [8.177, 8.875, 24.641], [4.675, 5.064, 23.123], [6.43, 8.088, 18.948], [1.098, 0.05, 21.032], [9.98, 1.428, 20.537], [9.926, 9.198, 22.825], [1.184, 1.181, 24.588], [8.176, 10.312, 23.115], [1.3, 3.85, 19.383], [2.693, 1.079, 20.412], [9.119, 1.437, 17.344], [9.929, 1.223, 22.634], [4.678, 1.181, 24.587], [2.924, 3.951, 22.83], [8.988, 7.14, 15.287], [3.608, 6.982, 16.327], [4.678, 10.311, 23.116], [4.675, 0.317, 20.948], [1.175, 3.621, 24.648], [4.796, 9.496, 17.022], [2.158, 10.263, 16.319], [6.427, 6.474, 22.638], [2.926, 7.727, 24.22], [8.177, 5.336, 20.885], [2.926, 2.474, 24.215], [9.791, 6.461, 17.007], [9.927, 2.477, 24.216], [2.631, 5.475, 18.926], [8.2, 9.297, 19.164], [1.172, 8.874, 24.642], [1.176, 5.062, 23.123], [10.024, 6.744, 20.43], [1.114, 2.567, 20.898], [2.929, 1.228, 22.628], [8.176, 0.035, 20.953], [2.88, 6.81, 20.518], [4.672, 3.621, 24.644], [6.548, 6.797, 20.593], [2.812, 8.657, 17.392], [9.93, 3.946, 22.829], [8.169, 1.184, 24.585], [1.197, 7.801, 20.426], [1.183, 6.434, 24.592], [1.175, 10.314, 23.115], [4.338, 1.586, 16.623], [2.931, 6.477, 22.636], [2.925, 9.202, 22.833], [9.926, 6.473, 22.638], [8.178, 6.433, 24.594], [4.602, 5.389, 20.916], [8.191, 4.104, 19.086], [6.425, 1.224, 22.629], [4.678, 8.871, 24.641], [6.428, 7.725, 24.22], [5.925, 3.118, 19.746], [0.16, 1.977, 16.151], [9.927, 7.73, 24.217], [4.806, 8.083, 21.012], [9.986, 2.842, 18.828], [6.425, 2.476, 24.213], [8.178, 5.063, 23.121], [4.677, 6.431, 24.598], [1.21, 5.282, 20.997], [8.267, 2.59, 20.666], [2.4, 5.71, 16.989], [1.731, 1.519, 18.585], [2.093, 2.946, 14.673], [5.323, 5.095, 11.981], [6.339, 5.502, 19.055], [6.918, 7.003, 12.923], [1.344, 7.279, 17.411], [8.084, 5.421, 17.342], [6.254, 9.698, 14.236], [6.858, 1.052, 12.206], [6.139, 0.187, 16.378], [4.62, 4.287, 19.357], [5.927, 6.379, 17.02], [10.396, 5.922, 10.436], [8.637, 8.917, 13.385], [4.931, 9.608, 11.899], [2.345, 1.755, 16.666], [0.78, 5.317, 16.001], [6.314, 6.003, 15.214], [3.876, 7.659, 18.836], [4.869, 9.245, 19.582], [6.34, 0.073, 19.043], [7.478, 7.727, 14.533], [0.286, 3.512, 14.422], [4.628, 4.833, 17.424], [2.153, 3.702, 17.32], [4.704, 1.213, 13.542], [3.2, 9.992, 19.061]]}, "structure_after_r2SCAN": {"cell_angstrom": [10.5, 10.5, 30.0], "elements": "O Si O Si O O O O O O Si O Si O O O O Si O Si O O O Si O O Si O O O O Si Si Si O O Si O Si O O O O O O O Si Si Si O Si O Si Si O Si O O O O Si O Si Si O O O O O O Si O O Hf O O O O O O O Hf O O Hf O O Hf Hf Hf Hf O O O O O Hf O O O O O Hf O Hf Hf Hf O Hf O Hf Hf O O O Hf O Hf Hf O O O O Hf O O O O O O Hf O O Hf O O Hf O O Hf Hf O O O Ti O O O O O O O O O U Ti U O O O U O O O Ti O Ti U O O O O", "tags": "1000110001011011010110111001100111110001110011100010011110000100000001001121121222111222111222112121122121211221121121122122122221122211211222111111111111111111111111111111", "positions_angstrom": [[3.398, 3.44, 12.328], [8.499, 0.38, 6.575], [6.005, 5.307, 8.167], [9.253, 5.872, 7.11], [6.619, 1.809, 15.607], [6.659, 3.388, 10.285], [2.183, 1.842, 8.356], [8.112, 10.235, 8.018], [0.698, 2.908, 6.435], [6.005, 9.137, 9.52], [9.8, 2.844, 7.282], [1.125, 3.51, 10.174], [0.99, 2.084, 9.432], [5.594, 0.103, 7.549], [0.523, 4.619, 12.568], [7.222, 10.159, 16.769], [1.512, 9.627, 8.024], [6.298, 6.332, 11.578], [10.091, 1.973, 8.619], [9.054, 6.688, 10.009], [4.288, 4.209, 9.756], [7.318, 10.379, 5.563], [6.941, 1.041, 9.736], [3.89, 4.621, 11.28], [9.425, 5.403, 18.672], [7.854, 5.862, 6.278], [1.434, 7.113, 6.261], [0.423, 9.678, 12.267], [3.214, 8.653, 9.89], [1.994, 0.681, 5.995], [9.397, 4.352, 7.649], [9.5, 9.01, 12.094], [0.863, 0.769, 12.058], [3.717, 1.863, 12.375], [8.556, 3.89, 13.902], [5.164, 7.206, 10.826], [5.011, 2.874, 6.36], [5.503, 6.865, 6.06], [4.252, 7.87, 6.068], [7.622, 6.139, 10.582], [8.604, 7.806, 18.196], [0.92, 0.862, 10.452], [9.069, 6.907, 8.373], [4.816, 9.271, 5.352], [9.304, 8.147, 10.772], [2.524, 5.517, 11.11], [5.723, 0.094, 12.923], [2.5, 8.381, 8.416], [2.096, 2.129, 6.751], [8.59, 2.023, 6.553], [4.767, 8.718, 10.488], [5.71, 4.23, 5.779], [5.738, 3.947, 9.043], [1.006, 4.874, 11.067], [-0.178, 1.738, 12.76], [6.287, 1.899, 10.892], [6.427, 7.547, 16.006], [1.685, 7.072, 7.88], [0.053, 6.23, 6.142], [9.991, 10.393, 6.269], [1.025, 9.971, 6.494], [4.66, 1.713, 11.024], [6.66, 10.376, 8.73], [6.28, 5.552, 6.566], [3.852, 8.416, 7.534], [5.303, 1.534, 5.478], [3.381, 3.003, 6.326], [5.571, 2.79, 7.905], [1.128, 8.597, 5.666], [2.398, 0.962, 12.503], [5.718, 0.02, 5.926], [2.946, 6.941, 5.575], [6.722, 2.295, 18.088], [5.902, 1.598, 20.137], [5.658, 9.318, 22.485], [7.472, 8.009, 20.44], [8.859, 0.296, 18.509], [5.655, 4.071, 22.486], [2.606, 3.104, 19.463], [7.408, 3.745, 24.297], [7.408, 8.996, 24.298], [3.906, 5.185, 22.78], [5.568, 8.339, 18.74], [0.358, 0.16, 20.681], [9.258, 1.479, 20.188], [9.156, 9.319, 22.482], [0.414, 1.303, 24.245], [7.406, 10.434, 22.772], [0.489, 3.989, 19.119], [1.958, 1.213, 20.126], [8.279, 1.539, 17.058], [9.16, 1.344, 22.291], [3.908, 1.303, 24.244], [2.154, 4.072, 22.487], [8.788, 7.265, 14.929], [2.937, 6.924, 16.052], [3.908, 10.433, 22.773], [3.917, 0.426, 20.617], [0.405, 3.743, 24.305], [4.179, 9.489, 16.43], [1.376, 10.37, 15.962], [5.657, 6.595, 22.295], [2.156, 7.849, 23.876], [7.347, 5.46, 20.515], [2.156, 2.596, 23.872], [9.052, 6.412, 16.753], [9.157, 2.598, 23.873], [1.944, 5.572, 18.611], [7.372, 9.34, 18.834], [0.402, 8.996, 24.299], [0.407, 5.184, 22.779], [9.225, 6.87, 20.133], [0.336, 2.707, 20.606], [2.159, 1.349, 22.285], [7.385, 0.149, 20.557], [2.071, 6.978, 20.221], [3.903, 3.743, 24.3], [5.681, 6.955, 20.246], [2.22, 8.697, 16.893], [9.16, 4.068, 22.486], [7.4, 1.306, 24.242], [0.368, 7.935, 20.171], [0.413, 6.556, 24.249], [0.406, 10.435, 22.772], [3.693, 1.718, 16.383], [2.161, 6.599, 22.292], [2.155, 9.323, 22.49], [9.156, 6.595, 22.295], [7.409, 6.555, 24.25], [3.851, 5.575, 20.541], [7.382, 4.119, 18.919], [5.655, 1.346, 22.286], [3.908, 8.993, 24.298], [5.658, 7.847, 23.877], [5.274, 3.471, 19.659], [-0.62, 2.023, 15.884], [9.157, 7.851, 23.874], [3.97, 8.198, 20.702], [9.139, 2.958, 18.483], [5.655, 2.598, 23.87], [7.409, 5.185, 22.777], [3.907, 6.552, 24.254], [0.479, 5.412, 20.67], [7.604, 2.716, 20.497], [1.653, 5.761, 16.706], [0.717, 1.575, 18.377], [1.533, 2.833, 14.647], [5.326, 5.068, 11.933], [5.569, 5.753, 18.539], [6.834, 6.992, 12.941], [0.664, 7.325, 17.026], [7.512, 5.052, 16.927], [6.163, 9.744, 14.212], [6.816, 1.133, 12.243], [5.372, 0.508, 16.195], [3.841, 4.396, 19.046], [5.31, 5.905, 16.45], [10.362, 5.817, 10.373], [8.425, 9.221, 13.169], [4.953, 9.628, 11.839], [1.57, 1.76, 16.618], [0.059, 5.239, 15.78], [5.104, 5.637, 14.719], [2.865, 8.007, 18.592], [4.065, 9.457, 19.277], [5.48, 0.242, 18.637], [7.313, 8.038, 14.35], [-0.238, 3.456, 14.176], [3.874, 4.552, 17.113], [1.363, 3.666, 17.155], [4.632, 1.177, 13.562], [2.596, 10.439, 18.463]]}, "run_times": ["melt and quench of 2 cells with the learned potential PET-MAD, 64 runs (172 atoms): 2,239 to 7,518 s each on 4 vCPUs (AMD EPYC, Intel Xeon).", "r²SCAN relaxation, 127 runs (172 atoms): 419 to 7,161 s each on 16 vCPUs (AMD EPYC, Intel Xeon).", "HSE06 single point, 3 runs (172 atoms): 728 to 854 s each on 16 vCPUs (AMD EPYC)."]}